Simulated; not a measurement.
{"formula": "KU3O9", "space_group": "Cmmm", "property": "magnetic ground state among collinear orders", "method": {"name": "r²SCAN+U (U = 1 eV on uranium)", "program": "dft", "known_error": "On oxides and halides of Ce and uranium we have tested it on only two measured magnets, which are too few to give its error."}, "notes": ["The moments are spins alone, and a site's is that within a sphere whose radius is about 0.4 of its atom's shortest bond.", "A label such as U1 counts that element's sites, in the structure's order.", "The values with spin–orbit coupling rest on a further run, with no atom moved and the spins started along c. All the others leave it out. A small change in an actinide's spin doesn't show that the coupling matters little.", "The moments on uranium are the spins alone, without the orbital moment, which opposes the spin and is usually as large or larger. The real moments on uranium, and their order, may be quite different, or they may vanish.", "In our tests on UO₂, CeO₂ and CeF₃, the gap in r²SCAN+U was about 1 to 3 eV too narrow (against the measured gaps in Chen and Kaltsoyannis, J. Phys. Chem. C 126, 11426, 2022; Lukens et al., Chemical Science, 2023; and Itoh et al., Journal of Luminescence, 2009).", "With spin–orbit coupling a gap in r²SCAN+U is usually too narrow, so it needn't be nearer the real one than the gap without.", "With a U, an order of the f orbitals can distort a crystal far more than it really does."], "caution": "Some of these results are doubtful; see the notes after them.", "values": {"magnetic_order": "antiferromagnetic", "kind_of_order_is_decided_in_this_method": true, "net_moment_μB_per_formula_unit": 0.0, "site_moments_μB": {"U1": [0.9, -0.9]}, "with_spin_orbit": {"sizes_of_spin_moments_μB": {"U": {"from": 0.01, "to": 0.83}}}, "without_it_on_the_same_k_points": {"sizes_of_spin_moments_μB": {"U": {"from": 0.01, "to": 0.9}}}, "list_of_orders": [{"order": "the ground state's order (spins opposed in all of the U1–U1 pairs at 4.17 Å and none at 8.04 Å)", "energy_meV_per_magnetic_atom": -8.3}, {"order": "spins opposed in all of the U1–U1 pairs at 4.17 Å and half at 8.04 Å", "energy_meV_per_magnetic_atom": -8.2}, {"order": "spins opposed in all of the U1–U1 pairs at 4.17 Å and all at 8.04 Å", "energy_meV_per_magnetic_atom": -8.2}, {"order": "parallel spins", "energy_meV_per_magnetic_atom": 0}]}, "structure": {"cell": {"a": 8.128, "b": 13.878, "c": 4.17}, "sites": [["K", "2a", 0, 0, 0], ["U", "2b", 0.5, 0, 0], ["U", "4e", 0.25, 0.25, 0], ["O", "2c", 0.5, 0, 0.5], ["O", "4f", 0.25, 0.25, 0.5], ["O", "4i", 0, 0.2097, 0], ["O", "8p", 0.1974, 0.3933, 0]], "relaxed_in": "r²SCAN+U (U = 1 eV on uranium)", "starting_structure": "a calculated one, made by putting other elements into a structure from the Materials Project or the Crystallography Open Database and relaxing it with the learned potential PET-OMat"}, "ground_state": {"method": "r²SCAN+U", "program": "dft", "energy_above_hull_meV_per_atom": 32}, "notes_on_the_results": {"notes": ["By their coarse meshes of k-points, the list's energies can be several meV off.", "The crystal's relaxation began in space group P6mm with 13 atoms in the primitive cell, and didn't keep that symmetry.", "Spins are opposed in all of the U1–U1 pairs at 4.17 Å. The spins form alternating (001) layers, 4.2 Å apart. The pairs that O bridges at over 140° are U–O–U at 4.17 Å (180°), all opposed.", "This is the lowest state found from seven collinear starts. The list's distances and energies, per magnetic atom, are from rougher runs with fewer k-points, on the structure relaxed from parallel spins. With the full k-points, and relaxed only where that promised a gain, this state lies 8.3 meV per magnetic atom below parallel spins. Relaxing this order promised next to no gain, so its structure is the one to which the parallel start relaxed. The list leaves out further states, from 0.0 up. The atoms that count as magnetic here are 1/3 of the U.", "The electrons with a U may settle in several states, and this is the lowest that a search found in this cell. The orbitals with a U have less symmetry than the starting structure, and the atoms were free to follow. A run that starts from free atoms' orbitals, with high parallel spins, ends instead in a metal with moments of 0.3 μB. That lies 7 meV per atom above the lowest state that a search of the orbitals finds, with both on a starting guess that a learned potential had relaxed and DFT hadn't."]}}